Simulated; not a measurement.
{"formula": "CaCo3Si2", "space_group": "P6/mmm", "property": "magnetic ground state among collinear orders", "method": {"name": "r²SCAN", "program": "dft", "known_error": "On metals of V to Ni other than oxides and halides in our tests, it told rightly whether a magnet has a net moment or is an antiferromagnet in 82 of 96, made strong magnets' net moments 14% too large on average, and gave moments to 13 of 22 that have no magnetic order. Its competing phases and elements may have used any of our builds. Put on one zero, their energies agreed within 0.13 meV per atom in nine of ten, but about one magnetic run in fifty ended in another state."}, "notes": ["The moments are spins alone, and a site's is that within a sphere whose radius is about 0.4 of its atom's shortest bond.", "r²SCAN puts the magnetic metals Cr, Fe and Co too low in energy beside many of their compounds, so one that has been made can seem unstable, most of all where that element is among its competing phases.", "Plain r²SCAN's moments in the antiferromagnetic metals that we tested were about right where the measured ones are large, but 1 to 2 μB too high where those are about 2 μB or less. Plain r²SCAN also gives moments, small or large, to many metals that have no magnetic order."], "caution": "Some of these results are doubtful; see the notes after them.", "values": {"magnetic_order": "antiferromagnetic", "kind_of_order_is_decided_in_this_method": true, "net_moment_μB_per_formula_unit": 0.0, "site_moments_μB": {"Co": [0.69, -0.69, 0.3, -0.3]}, "list_of_orders": [{"order": "parallel spins (0.2 μB on Co)", "energy_meV_per_magnetic_atom": 0}, {"order": "the ground state's order (spins opposed in 2/3 of the Co–Co pairs at 2.60 Å)", "energy_meV_per_magnetic_atom": 3.2}]}, "structure": {"cell": {"a": 5.172, "c": 3.512}, "sites": [["Ca", "1a", 0, 0, 0], ["Co", "3g", 0.5, 0, 0.5], ["Si", "2c", "1/3", "2/3", 0]], "relaxed_in": "r²SCAN", "starting_structure": "a calculated one from the Alexandria database"}, "ground_state": {"method": "r²SCAN", "program": "dft", "energy_above_hull_meV_per_atom": 86}, "notes_on_the_results": {"notes": ["By their coarse meshes of k-points, the list's energies can be several meV off.", "Spins are parallel out to 2.59 Å, and opposed in all of the Co–Co pairs at 3.51 Å and in all at 4.36 Å. That leaves out the Co atoms with smaller moments. The spins form alternating (001) layers, 3.5 Å apart.", "This is the lowest state found from eight collinear starts. The list's distances and energies, per magnetic atom, are from rougher runs with fewer k-points, on the structure relaxed from parallel spins. With the two compared states relaxed and with the full k-points, this state lies 14.3 meV per magnetic atom below the state without moments. The atoms that count as magnetic here are 2/3 of the Co.", "In its magnetic order, a distortion strains the crystal by up to 0.9%, which is averaged out in the structure that is given."]}}